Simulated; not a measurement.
{"formula": "KBiF6", "space_group": "Ia-3", "property": "effective masses", "method": {"name": "r²SCAN without spin–orbit coupling or phonons, as the bare bands' conductivity masses, averaged over each edge's carriers at 300 K", "program": "The DFT code and BoltzTraP2 26.3.1", "known_error": "We have no test on bands as narrow as its holes', whose masses depend strongly on the functional, and whose real carriers often hop as small polarons, while in our tests the electrons' masses of 12 semiconductors were 8% off HSE06's."}, "notes": ["The distance to the next band is the least at one k-point, among the states within 0.1 eV of the edge.", "A density-of-states mass gives the effective density of states at 300 K, and can lie under the conductivity mass where a band isn't parabolic.", "Spin–orbit coupling on its heavy atoms can change the masses markedly.", "The remaining notes are on the crystal's structure and ground state.", "The gap of a halide in r²SCAN is typically 25 to 35% too narrow, by our tests."], "structure": {"cell": {"a": 10.32}, "sites": [["K", "8a", 0, 0, 0], ["Bi", "8b", 0.25, 0.25, 0.25], ["F", "48e", 0.1014, 0.14, 0.3093]], "relaxed_in": "r²SCAN", "starting_structure": "a calculated one from the Materials Project"}, "values": {"electron_mass_mₑ": 1.5, "electron_density_of_states_mass_mₑ": 1.4, "effective_density_of_conduction_states_at_300_K_per_cm3": 4.2e+19, "conduction_bottom_at": "Γ", "distance_to_the_next_conduction_band_eV": 0.36, "hole_mass_mₑ": 20, "hole_density_of_states_mass_mₑ": 12, "effective_density_of_valence_states_at_300_K_per_cm3": 9.9e+20, "valence_top_at": "H", "distance_to_the_next_valence_band_eV": 0.0}, "ground_state": {"method": "r²SCAN", "program": "dft", "energy_above_hull_meV_per_atom": 0, "magnetic_order": "none"}, "run_times": {"this_property": ["r²SCAN single point with band energies, 5 runs (32 atoms, 3×3×3 k-mesh): from 14 s (bands at 11 k-points) to 92 s (bands at 320 k-points) on 16 vCPUs (AMD EPYC), summing to 3.5 min.", "BoltzTraP2, band interpolation and Boltzmann transport (32 atoms, 28 bands, 89 irreducible k-points): 7 s on 4 vCPUs (Intel Xeon).", "Together these used 57 vCPU-minutes."]}}